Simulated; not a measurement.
{"film": "amorphous InGaZnO₄ of low density (4.75 g/cm³)", "defect": "an oxygen vacancy", "method": "Plane-wave PAW DFT in VASP 6.6.1, with the potentials In_d, Ga_d_GW, Zn, O and H, at 450 eV, in a periodic amorphous cell of about 72 metal atoms, made self-consistent at the one k-point (¼, ¼, ¼). Each run begins with a rough one in PBEsol, which in a charged cell gives a BRMIX warning, as it starts from neutral atoms. Every run is a single point at a structure that r²SCAN relaxed in our DFT code, in a cell that a learned potential had quenched. A defect's structure is a minimum from a search about one site. It needn't be the lowest there, nor its charge the stable one. The cell has one defect for about 100 O, and a uniform background cancels any charge. Its O are matched to the perfect film's by the least movement, which also names any vacant site, and a distance from the defect is from the nearest of that site and its H. r²SCAN and LAK are meta-GGAs, and HSE06 is a screened hybrid. A quadrupole coupling, as NMR sees it, is C_Q = eQV_zz/h, where V_zz is the largest principal value in size of the electric field gradient at the nucleus, with the atoms at rest and no spin. η is that tensor's asymmetry, from 0 to 1, and near 1 the sign of C_Q means little. Q is 2.85783 for ²H, −25.58 for ¹⁷O, 772 for ¹¹⁵In, 107 for ⁷¹Ga and 122 for ⁶⁷Zn, in mb (Pyykkö, Mol. Phys. 116, 1328, 2018), the last good to 8%. The cores are frozen, so their polarisation is left out. The atoms described are any H, any hydroxyl's O, the nearest metal to any H on metal and, where electrons are trapped, the nearby metal or pair of metals whose spheres gain most s electrons in r²SCAN. Beside an H, those must also match the metals that hold the electrons in our DFT code. If that leaves no O or no metal, the most changed one is added, which is that within 4 Å whose 1s level the defect moves most, up or down. In, Ga and Zn count as bonded to O within 2.65, 2.35 and 2.5 Å, and to H within 2.45, 2.2 and 2.25, and H to O within 1.3.", "film's_making": "The film is modelled by 8 cubic, periodic and stoichiometric cells of 168 atoms, with no surface and no hydrogen of their own. A learned potential cooled each from a melt, at 10 K/ps from 1,900 to 700 K, in a swollen box that it then released, which left it less dense, with wider voids. r²SCAN relaxed the cells to zero pressure, though a cube keeps a shear stress of about 1 GPa, and aged them: it put a vacancy (neutral, and +2) or a proton at each O, or a hydride beside each metal atom, relaxed, undid that and relaxed again, and kept any form that was over 0.04 eV lower with no O–O or metal–metal bond. A wider search can still find lower ones. A sputtered or ALD film isn't made so, and its structure may differ.", "known_errors": "Against PySCF's r²SCAN with all electrons in 11 small molecules, the gradients at In, Ga and Zn were on average 10 to 12% too small with the usual potentials, and 2 to 4% with semicore ones, which free the next s and p shells. With either they were about 4% too small at O, and 3% too large at H. In four cells of amorphous InGaZnO₄, semicore potentials raised In's by 10%, Ga's by 9% and Zn's by 4%. No value here is corrected for that. In five defects' cells with the usual potentials, a cutoff of 600 eV or four k-points moved an element's in r²SCAN by under 1% on average. No larger cell was tried, and no second code has repeated a film.", "lab_check": "Against seven measured couplings of Zn, Ga and O in crystalline oxides and hydroxides, r²SCAN's median miss was 20%, which misses our bar of 15%, LAK's 20% and HSE06's 18%. r²SCAN's were 20 to 26% too small at three Ga, 43% at the one Zn, and up to 17% too large at three O. With semicore potentials, which we tried afterwards, its median miss was 18%. We found none at In or H, or in a film.", "series": "Quadrupole couplings: oxygen vacancies in amorphous InGaZnO₄ of low density (4.75 g/cm³)", "cell": {"name": "cell 3, site 133", "atoms_with_no_defect": "In24 Ga24 Zn24 O96", "side_Å": 13.65, "film's_density_g/cm³": 4.75}, "charge": "0", "metals_about_the_vacant_site_in_the_perfect_film": "Ga2Zn", "atoms_within_4_Å_of_the_defect_or_described_below,_by_their_numbers_in_this_cell,_xyz_in_Å": "the vacant site: 0.00 0.00 0.00; Zn 62: 0.98 -0.55 -0.73; Ga 40: 0.30 1.07 1.18; Ga 33: -1.05 -1.25 0.57; O 107: -1.25 2.02 1.28; O 154: 0.26 -1.72 -2.11; O 129: 0.09 -2.68 0.88; O 153: -2.32 -1.48 -0.78; O 161: 0.71 0.16 2.80; O 158: 2.79 -0.13 -0.85; O 72: -1.96 -0.71 2.08; O 132: 1.77 2.20 0.86; Ga 37: -1.56 -2.09 -2.34; In 12: -3.08 1.10 2.00; In 2: 3.61 1.18 0.55", "nuclei": [{"nucleus": "¹⁷O of atom 72", "is": "the most changed O within 4 Å", "neighbours_(and_how_many_O_each_metal_has)": "Ga at 1.84 Å (3 O), In at 2.12 Å (5 O), In at 2.13 Å (6 O)", "from_the_defect_Å": 2.94, "in_the_perfect_film": "Ga at 1.84 Å (4 O), In at 2.12 Å (5 O), In at 2.13 Å (6 O)", "moved_from_there_Å": 0.04, "in_the_perfect_film_in_r²SCAN": {"C_Q_MHz": 5.12, "η": 0.36}, "C_Q_MHz": {"r²SCAN": 4.94, "LAK": 4.57, "HSE06": 5.18}, "η": {"r²SCAN": 0.46, "LAK": 0.49, "HSE06": 0.44}}, {"nucleus": "⁶⁷Zn of atom 62", "is": "a metal with a share of the trapped electrons", "neighbours": "O at 1.87 and 1.95 Å; nearest metal Ga at 2.51 Å", "from_the_defect_Å": 1.34, "in_the_perfect_film": "O at 1.84, 1.90 and 1.91 Å; nearest metal Ga at 2.98 Å", "moved_from_there_Å": 0.56, "s_electrons_gained_in_r²SCAN": 0.06, "in_the_perfect_film_in_r²SCAN": {"C_Q_MHz": 51.6, "η": 0.4}, "C_Q_MHz": {"r²SCAN": 42.8, "LAK": 43.8, "HSE06": 44.6}, "η": {"r²SCAN": 0.34, "LAK": 0.32, "HSE06": 0.34}}, {"nucleus": "⁷¹Ga of atom 40", "is": "a metal with a share of the trapped electrons", "neighbours": "O at 1.82, 1.88 and 1.90 Å; nearest metal Zn at 2.59 Å", "from_the_defect_Å": 1.62, "in_the_perfect_film": "O at 1.81, 1.83, 1.85 and 1.88 Å; nearest metal Ga at 3.05 Å", "moved_from_there_Å": 0.22, "s_electrons_gained_in_r²SCAN": 0.05, "in_the_perfect_film_in_r²SCAN": {"C_Q_MHz": -8.9, "η": 0.95}, "C_Q_MHz": {"r²SCAN": -11.6, "LAK": -11.4, "HSE06": -11.9}, "η": {"r²SCAN": 0.5, "LAK": 0.58, "HSE06": 0.57}}], "other_atoms_within_4_Å": {"columns": "the atom (and its neighbours), its distance from the defect in Å, C_Q in MHz in the perfect film in r²SCAN, the same here in r²SCAN, LAK and HSE06, and η here in r²SCAN", "rows": ["Ga 33 (3 O, was 4 O) 1.73 -4.1 14.8 14.0 15.2 0.47", "O 107 (InGa2) 2.70 5.29 5.04 4.60 5.28 0.76", "O 154 (Ga2Zn) 2.74 4.60 4.95 4.58 5.11 0.26", "O 129 (In2Ga) 2.82 4.82 4.55 4.24 4.82 0.94", "O 153 (Ga2Zn) 2.86 5.82 5.44 4.97 5.67 0.27", "O 161 (InGa2) 2.89 5.74 5.67 5.26 5.93 0.23", "O 158 (InZn2) 2.92 4.70 4.83 4.45 5.01 0.12", "O 132 (In2Ga) 2.94 4.84 4.79 4.37 5.03 0.77", "Ga 37 (4 O) 3.51 -11.2 11.6 11.6 12.0 0.99", "In 12 (6 O) 3.83 98 91 90 94 0.67", "In 2 (6 O) 3.84 -238 236 231 247 0.95"]}, "run_times": ["r²SCAN ground state, with core levels and field gradients, in VASP, 2 runs (167 to 168 atoms): 677 to 928 s each on 16 vCPUs (Intel Xeon).", "LAK ground state, with core levels and field gradients, in VASP (167 atoms): 1,272 s on 16 vCPUs (Intel Xeon).", "HSE06 ground state, with core levels and field gradients, in VASP (167 atoms): 3,386 s on 16 vCPUs (AMD EPYC)."]}